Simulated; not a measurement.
{"title": "A matched pair for the selective deposition of Ru: Ru(EtCp)₂, with IiPr as the inhibitor, on Cu(111) and on SiOCH", "precursor": "Ru(EtCp)₂ [bis(ethylcyclopentadienyl)ruthenium]", "inhibitor": "IiPr [1,3-diisopropylimidazol-2-ylidene]", "series": ["Selective deposition: Ru(EtCp)₂ [bis(ethylcyclopentadienyl)ruthenium], after each inhibitor, on two surfaces. The first is bare Cu(111), and the second is methylated amorphous SiO₂ (a model of SiOCH), with 2.8 Si–CH₃ and 1.4 OH per nm²"], "method": "Plane-wave PAW DFT, on periodic slabs. Learned potentials quenched any glass and proposed the poses and paths, and r²SCAN+rVV10 refined the lowest, so it gives the structures, bond lengths and charges. The other functionals' energies are single points on those structures, with hybrids only where the slab has a gap. A lower pose or path may exist, and only a few sorts of first reaction were searched. On a layer those were up to three sorts at what is left of the surface, and one attack on the inhibitor.", "known_errors": "Such calculations failed our test of whether they predict a measured selectivity. A kinetic rule, which we fixed beforehand, turned their energies into a call of growth on one surface, on the other, or with no selectivity. It was right for 22 of 50 published cases (44%), where always saying “no selectivity” is right for 25. Of the 25 selective cases it got 6 and had 3 backwards, and it called 9 of the other 25 selective. Where all the functionals agreed it was right for 19 of 38. On 24 further cases it got 11, as does that same guess. This tests the slabs, the energies and that rule together, and says nothing of any one energy's accuracy. The simpler comparisons of rates that are given here weren't tested themselves, and neither they nor the methods' agreement should be read as a forecast of whether or where a film grows. Each surface is one small, ideal patch, which is taken to stay as it is. A rate is that of the most reactive site that was found, however scarce, so a face with few such sites can seem as reactive as one with many. Steps, grain boundaries, dirt, later reactions, the precursor's decomposition in the gas and the growth of nuclei are left out, so a ratio of first steps' rates isn't a film's selectivity. This method's transition states missed our check against measurements: r²SCAN+rVV10 put 18 of 19, mostly of small molecules on silicon and metals, lower against the gas than experiments do, and was off by 0.38 eV on average (76% of their mean size, or 3.7 decades in a rate at 250 °C), and rev-vdW-DF2 by 0.30 eV (59%). A second check judged r²SCAN+rVV10's mean errors by pass marks that we fixed beforehand. Its measurements are mostly of small molecules, and its desorptions mostly of weakly bound ones, near 200 K. The 55 free-energy barriers to desorption from metals were 22% off, mostly too high, which passes, but is no better than guessing one value for all (rev-vdW-DF2 was 30% off, mostly too low, and misses). Without Au and Ag r²SCAN+rVV10's error is 32%, which would miss. The 31 on bare oxides and graphite were 18% off, which passes (rev-vdW-DF2 was 29% off, and misses). The 20 prefactors of desorption were 1.5 decades off, mostly too high, which only just passes, but is no better than guessing one value for all. The 16 free-energy barriers to a first reaction on metals were 26% off, mostly too low, which misses (rev-vdW-DF2 was 26% off, mostly too low, and misses). The 14 free-energy barriers to a layer's decomposition on metals were 51% off, mostly too high, which misses, and is no better than guessing one value for all (rev-vdW-DF2 was 50% off, and misses). The worst was four times too high, in a perfect layer that left its fragments no free site, and 3 more layers gave no value. The 10 chances that a precursor reacts at a collision were 4.2 decades off, too high in 8, which misses, and is no better than guessing one value for all (rev-vdW-DF2 was 4.0 decades off, too high in 8, and misses). About half of those references are our estimates from the dose that saturates a face, whereas the calculation is for its best site. The 12 chances that H₂ or CH₄ reacts at a collision with a metal were 1.6 decades off, too high in 12, which passes (rev-vdW-DF2 was 1.0 decades off, too high in 10, and passes). The 43 full layers' densities were 27% off, which misses. On metals the outcome was right for 42 of 43 molecules that react on heating, and 18 of 27 that leave whole, which misses. Another 5 of its slowest cases hadn't ended. No rate was checked for a precursor of Mo, Ru or Hf, on a native oxide, or for any precursor on a layer. The SiOCH slab may not be in its lowest form. ", "definitions": "Energies are electronic ones, in eV, with no zero-point term. A binding energy, a top and a reaction energy count from the surface and the molecule apart, and are negative where they lie lower. A reaction's top is its highest saddle, or what stands in for one, and its products may lie higher still. Its barrier is that top above the whole molecule's bound state, as it's given. No barrier was searched between that state and the gas or a path's start, so the desorption barrier is taken as the binding's size. A reaction's values are those of the site where its path was followed, and its product may lie lower at another. A table of the fastest reaction's rates takes each method's own fastest at each temperature. But on a layer each reaction's way in from the gas was followed too, and gives the top where it's the harder step. A star marks what is bound to the surface, and ·H a molecule or ligand that has taken up a hydrogen.", "rates": {"about": "Rates are by transition-state theory, from each named method's energies on r²SCAN+rVV10's structures, with a value for each temperature. The spread is the range of the methods' logarithms. rev-vdW-DF2 and optB88-vdW are close kin, so their agreement shows little. Gases are ideal, with their translation, rigid rotation, symmetry number and spin. Calculated vibrations are r²SCAN+rVV10's harmonic ones, of the whole molecule and of the surface's light atoms that it engages. A small imaginary one counts as real, and any under 50 cm⁻¹ is raised to that. Estimated vibrations come from a rule of ours, which turns a gas's rigid motions into soft vibrations and is fitted to calculated ones, so their prefactors are only typical ones. On 919 calculated states, most of them outside that fit, it misses the free energy's thermal part by 12% on average (about 13-fold in a rate at 280 °C), and by far more with bulky ligands, so it's shifted to match a like calculated state where there is one. For a bulky precursor that is bonded or reacting on an insulator's layer, that shift instead comes from fits of ours to how tightly its structure is held, made on about 4,000 calculated states. With each face left out in turn, they miss those states' thermal part by 5% on average (about threefold in a rate at 250 °C). They're less sure in the most crowded states, and at a top that is no saddle. On a conductor's layer the same fits are used, and are less sure, since they were made on insulators. They're corrected there by half of their mean miss on the clean face, for that precursor or else for others. Every site is taken to cover 0.2 nm², to match the calculated one, to ignore its neighbours and to trap each molecule that strikes it while it's empty. Desorption follows from that by detailed balance. “At once” marks a constant over kT/h, about 10¹³ s⁻¹, where this theory fails and no spread is given. A reaction's rate is how fast an unreacted site is converted for good, if that were its only reaction. A product can fall back until its by-product leaves, or until a further step uses it up, which is assumed to take a second. Only the time that a site spends unreacted is counted, so a rate can exceed that step's. A reaction with no barrier, whose product lies below the bound molecule, is taken straight from the gas, with no wait as that molecule, so its rate is an upper limit. An H atom that splits off an arriving molecule on a metal is assumed not to return. The rate includes the wait for a molecule, so it can't exceed the collisions, and methods that all reach that limit may still differ on the barrier. Tunnelling, other conformers and a weakly bound molecule's free gliding are left out, so the spread isn't the whole error. These are single steps on an ideal face, and not rates of growth.", "celsius": [150, 250, 350], "pressures_Pa": {"precursor": 10, "inhibitor": 100}}, "surfaces": {"Cu(111)": {"is": "bare Cu(111)", "work_function_eV": {"r²SCAN+rVV10": 4.93}}, "SiOCH": {"is": "methylated amorphous SiO₂ (a model of SiOCH), with 2.8 Si–CH₃ and 1.4 OH per nm²", "note": "This is one patch of 1.5 nm² of one glass, whose sites differ from each other and from other patches'. It has strained small rings, and hollows about 5 Å deep. Its methyls are all on top, where a real low-k film also has them inside, and often pores.", "slab's_band_edges_from_the_vacuum_eV": {"r²SCAN+rVV10": {"highest_filled": -7.73, "lowest_empty": -1.43}, "HSE06-D3(BJ)": {"highest_filled": -8.57, "lowest_empty": -1.24}}}}, "precursor_on_the_clean_surfaces": {"Cu(111)": {"cell": "0.88 nm², 64 atoms before the gas, 4×4 k-points and 510 eV", "whole_molecule": {"held_by": "no bond or hydrogen bond, going by distances", "shortest_distances_Å": {"its H to the face's Cu": 2.29}, "bader_charge_of_the_bound_molecule_e": -0.06, "binding_energy_eV": {"r²SCAN+rVV10": -1.11, "rev-vdW-DF2": -0.88, "optB88-vdW": -1.16, "spread": "0.28 eV (25%)"}, "vibrations": "calculated", "desorption": {"log10_prefactor_per_second_at_250_C": 16.8, "log10_rate_constant_per_second": {"r²SCAN+rVV10": [4.1, 6.6, 8.2], "rev-vdW-DF2": [6.8, 8.8, 10.0], "optB88-vdW": [3.6, 6.1, 7.8], "spread": [3.2, 2.7, 2.2]}}}, "fastest_reaction_by_r²SCAN+rVV10_at_250_C": {"equation": "Ru(EtCp)₂ → C₁₄H₁₇Ru* + H*, by C–H scission", "doubts": ["Some of these results are doubtful; see the notes after them."], "sort": "scission of one of its C–H bonds", "lengths_at_its_top_Å": {"C–H, parting": 1.61}, "bader_charge_of_the_gas's_atoms_at_its_end_e": -0.65, "barrier_eV": {"r²SCAN+rVV10": 1.07, "rev-vdW-DF2": 1.22, "optB88-vdW": 1.33, "spread": "0.26 eV (24%)"}, "top_eV": {"r²SCAN+rVV10": -0.04, "rev-vdW-DF2": 0.34, "optB88-vdW": 0.17, "spread": "0.38 eV"}, "reaction_energy_eV": {"r²SCAN+rVV10": -1.02, "rev-vdW-DF2": -0.47, "optB88-vdW": -0.62, "spread": "0.55 eV (54%)"}, "vibrations": "calculated and estimated", "log10_prefactor_per_second_at_250_C": 12.4, "notes_on_the_results": {"doubts": ["By r²SCAN+rVV10 at 250 °C its H could return within a second, so its rate holds only if that H is carried off.", "On its path the molecule comes near its periodic image, so the values include that contact."]}}, "log10_rate_of_the_fastest_reaction_per_site_per_second": {"r²SCAN+rVV10": [1.4, 1.3, 1.0], "rev-vdW-DF2": [-2.8, -2.4, -2.1], "optB88-vdW": [-1.5, -0.8, -0.7], "spread": [4.2, 3.7, 3.1]}, "other_reactions": [{"equation": "Ru(EtCp)₂ → Ru(EtCp)* + EtCp*", "doubts": ["Its top is the highest structure on the lowest way through all that DFT's search calculated, and may be no true saddle.", "Some of these results are doubtful; see the notes after them."], "r²SCAN+rVV10": {"top_eV": 0.21, "reaction_energy_eV": -0.8}, "notes_on_the_results": {"doubts": ["At 250 °C its product mostly falls back.", "On its path the molecule comes near its periodic image, so the values include that contact."]}}]}, "SiOCH": {"cell": "1.45 nm², 109 atoms before the gas, 1×1 k-points and 540 eV", "whole_molecule": {"held_by": "no bond or hydrogen bond, going by distances", "shortest_distances_Å": {"its C to the face's H": 2.1}, "bader_charge_of_the_bound_molecule_e": 0.03, "binding_energy_eV": {"r²SCAN+rVV10": -0.84, "rev-vdW-DF2": -0.77, "optB88-vdW": -1.1, "HSE06-D3(BJ)": -0.97, "ωB97M-V": -0.9, "spread": "0.33 eV (39%)"}, "vibrations": "calculated", "desorption": {"log10_prefactor_per_second_at_250_C": 17.3, "log10_rate_constant_per_second": {"r²SCAN+rVV10": [8.6, 10.3, 11.4], "rev-vdW-DF2": [9.3, 10.9, 11.9], "optB88-vdW": [5.5, 7.8, 9.3], "HSE06-D3(BJ)": [7.0, 9.0, 10.3], "ωB97M-V": [7.8, 9.6, 10.8], "spread": [3.8, 3.1, 2.6]}}}, "fastest_reaction_by_r²SCAN+rVV10_at_250_C": {"equation": "O–H* + Ru(EtCp)₂ → O–Ru(EtCp)* + EtCpH", "doubts": ["Some of these results are doubtful; see the notes after them."], "sort": "exchange of its EtCp with the face's O–H", "lengths_at_its_top_Å": {"O–H, parting": 1.24, "H–C, forming": 1.35, "Ru–O, forming": 2.17}, "barrier_eV": {"r²SCAN+rVV10": 2.02, "rev-vdW-DF2": 1.98, "optB88-vdW": 1.91, "HSE06-D3(BJ)": 2.21, "ωB97M-V": 2.35, "spread": "0.44 eV (22%)"}, "top_eV": {"r²SCAN+rVV10": 1.18, "rev-vdW-DF2": 1.2, "optB88-vdW": 0.81, "HSE06-D3(BJ)": 1.24, "ωB97M-V": 1.44, "spread": "0.63 eV (53%)"}, "reaction_energy_with_the_by_product_in_the_gas_eV": {"r²SCAN+rVV10": 1.98, "rev-vdW-DF2": 1.89, "optB88-vdW": 1.57, "HSE06-D3(BJ)": 1.96, "ωB97M-V": 2.02, "spread": "0.45 eV (23%)"}, "desorption_barrier_of_the_by_product_eV": {"r²SCAN+rVV10": 1.73, "rev-vdW-DF2": 1.62, "optB88-vdW": 1.71, "HSE06-D3(BJ)": 1.57, "ωB97M-V": 1.57, "spread": "0.16 eV (9%)"}, "vibrations": "calculated", "log10_prefactor_per_second_at_250_C": 12.2, "notes_on_the_results": {"doubts": ["A stretch of its way has no located saddle, and a higher one may lie there."]}}, "log10_rate_of_the_fastest_reaction_per_site_per_second": {"r²SCAN+rVV10": [-18.6, -14.5, -11.5], "rev-vdW-DF2": [-17.8, -13.6, -10.9], "optB88-vdW": [-13.9, -10.6, -8.3], "HSE06-D3(BJ)": [-18.7, -14.3, -11.4], "ωB97M-V": [-19.5, -15.1, -12.5], "spread": [5.6, 4.5, 4.2]}}}, "inhibitor_on_the_clean_surfaces": {"Cu(111)": {"cell": "1.48 nm², 108 atoms before the gas, 3×3 k-points and 510 eV", "whole_molecule": {"held_by": "1 bond between its C and the face's Cu", "shortest_distances_Å": {"its C to the face's Cu": 2.0}, "bader_charge_of_the_bound_molecule_e": 0.12, "binding_energy_eV": {"r²SCAN+rVV10": -2.29, "rev-vdW-DF2": -1.95, "optB88-vdW": -2.1, "spread": "0.34 eV (15%)"}, "vibrations": "calculated", "desorption": {"log10_prefactor_per_second_at_250_C": 17.9, "log10_rate_constant_per_second": {"r²SCAN+rVV10": [-8.6, -3.5, -0.1], "rev-vdW-DF2": [-4.5, -0.2, 2.7], "optB88-vdW": [-6.4, -1.7, 1.4], "spread": [4.1, 3.3, 2.8]}}}, "fastest_reaction_by_r²SCAN+rVV10_at_250_C": {"equation": "IiPr → C₉H₁₅N₂* + H*, by C–H scission", "doubts": ["Some of these results are doubtful; see the notes after them."], "sort": "scission of one of its C–H bonds", "lengths_at_its_top_Å": {"C–H, parting": 1.69}, "bader_charge_of_the_gas's_atoms_at_its_end_e": -0.52, "barrier_eV": {"r²SCAN+rVV10": 1.36, "rev-vdW-DF2": 1.45, "optB88-vdW": 1.57, "spread": "0.21 eV (15%)"}, "top_eV": {"r²SCAN+rVV10": -0.93, "rev-vdW-DF2": -0.49, "optB88-vdW": -0.54, "spread": "0.44 eV (47%)"}, "reaction_energy_eV": {"r²SCAN+rVV10": -1.72, "rev-vdW-DF2": -1.18, "optB88-vdW": -1.25, "spread": "0.54 eV (31%)"}, "vibrations": "calculated", "log10_prefactor_per_second_at_250_C": 12.5, "notes_on_the_results": {"doubts": ["By r²SCAN+rVV10 at 250 °C its H could return within a second, so its rate holds only if that H is carried off.", "Its reaction energy is that of a lower form of the product, to which no way was calculated."]}}, "log10_rate_of_the_fastest_reaction_per_site_per_second": {"r²SCAN+rVV10": [-1.8, 0.9, 2.8], "rev-vdW-DF2": [-2.9, 0.1, 2.1], "optB88-vdW": [-4.2, -1.0, 1.2], "spread": [2.4, 1.9, 1.6]}}, "SiOCH": {"cell": "1.45 nm², 109 atoms before the gas, 1×1 k-points and 540 eV", "whole_molecule": {"held_by": "1 bond between its C and the face's Si", "shortest_distances_Å": {"its C to the face's Si": 1.98}, "bader_charge_of_the_bound_molecule_e": 0.09, "binding_energy_eV": {"r²SCAN+rVV10": -0.94, "rev-vdW-DF2": -0.86, "optB88-vdW": -1.13, "HSE06-D3(BJ)": -1.01, "ωB97M-V": -0.96, "spread": "0.27 eV (29%)"}, "vibrations": "calculated", "desorption": {"log10_prefactor_per_second_at_250_C": 18.6, "log10_rate_constant_per_second": {"r²SCAN+rVV10": [9.1, 10.9, 12.1], "rev-vdW-DF2": [10.0, 11.7, 12.8], "optB88-vdW": [6.8, 9.0, 10.6], "HSE06-D3(BJ)": [8.3, 10.3, 11.6], "ωB97M-V": [8.8, 10.7, 12.0], "spread": [3.2, 2.7, 2.2]}}}, "fastest_reaction_by_r²SCAN+rVV10_at_250_C": {"equation": "O–H* + IiPr → O* and (IiPr·H)*", "doubts": ["Some of these results are doubtful; see the notes after them."], "sort": "protonation of its carbene by the face's O–H", "bader_charge_of_the_gas's_atoms_at_its_end_e": 0.53, "reaction_energy_eV": {"r²SCAN+rVV10": -1.57, "rev-vdW-DF2": -1.55, "optB88-vdW": -1.92, "HSE06-D3(BJ)": -1.64, "ωB97M-V": -1.56, "spread": "0.37 eV (24%)"}, "vibrations": "calculated", "notes_on_the_results": {"doubts": ["No barrier was found on the path to its product. By r²SCAN+rVV10 at 250 °C its product mostly falls back, so its rate rests on the assumed further step, and would be higher if that is quicker."]}}, "log10_rate_of_the_fastest_reaction_per_site_per_second": {"r²SCAN+rVV10": [3.3, 0.0, -2.3], "rev-vdW-DF2": [3.1, -0.2, -2.4], "optB88-vdW": [5.3, 3.3, 0.5], "HSE06-D3(BJ)": [4.1, 0.7, -1.7], "ωB97M-V": [3.2, -0.1, -2.3], "spread": [2.2, 3.5, 2.9]}}}, "inhibitor_layers": {"Cu(111)": {"form": "a layer of whole IiPr molecules (IiPr → IiPr*)", "molecules_in_the_cell": 2, "molecules_per_nm2": 1.3, "height_Å": 5.4, "bonds_to_the_face": {"C–Cu": {"for_each_molecule": 1.0, "mean_Å": 2.01}}, "share_of_the_face_hidden_from_above": 0.72, "widest_opening_from_above_Å": 2.8, "widest_opening_with_one_missing_Å": 7.0, "energy_of_adding_the_first_eV": {"r²SCAN+rVV10": -2.29, "rev-vdW-DF2": -1.96, "optB88-vdW": -2.12, "spread": "0.33 eV (14%)"}}, "SiOCH": {"form": "a layer of C₉H₁₇N₂ from IiPr, in place of some of the face's H (IiPr + H* → C₉H₁₇N₂*)", "doubts": ["Some of these results are doubtful; see the notes after them."], "molecules_in_the_cell": 1, "molecules_per_nm2": 0.7, "height_Å": 3.5, "share_of_the_face_hidden_from_above": 0.36, "widest_opening_from_above_Å": 7.6, "face's_protons_left_in_the_cell": {"O–H": 1}, "energy_of_adding_the_first_eV": {"r²SCAN+rVV10": -1.56, "rev-vdW-DF2": -1.56, "optB88-vdW": -1.92, "HSE06-D3(BJ)": -1.64, "ωB97M-V": -1.56, "spread": "0.36 eV (23%)"}, "notes_on_the_results": {"doubts": ["The layer that we call full hides 36% of the face, not counting the face's own groups, and has an opening 7.6 Å wide. One more molecule can be added, and only our criterion on its energy stops the layer there."]}}}, "precursor_on_a_full_layer": {"Cu(111)": {"note": "These take the layer as given, though r²SCAN+rVV10 doesn't show it to stay at 350 °C.", "cell": "1.48 nm², with 162 atoms in the slab and its layer, 2×2 k-points and a cutoff of 510 eV", "not_searched": ["No attack on the inhibitor was searched, since none of the usual sorts suits it and this precursor."], "whole_molecule": {"held_by": "no bond or hydrogen bond, going by distances", "shortest_distances_Å": {"its H to an inhibitor's H": 2.14}, "height_of_its_Ru_above_the_undisturbed_layer's_highest_heavy_atom_Å": 1.8, "bader_charge_of_the_bound_molecule_e": -0.02, "binding_energy_eV": {"r²SCAN+rVV10": -0.81, "rev-vdW-DF2": -0.68, "optB88-vdW": -0.99, "spread": "0.31 eV (38%)"}, "vibrations": "estimated", "desorption": {"log10_prefactor_per_second_at_250_C": 18.2, "log10_rate_constant_per_second": {"r²SCAN+rVV10": [10.0, 11.6, 12.6], "rev-vdW-DF2": [11.5, 12.8, "at once"], "optB88-vdW": [7.8, 9.8, 11.2], "spread": [3.7, 3.0, null]}}}, "fastest_reaction_by_r²SCAN+rVV10_at_250_C": {"equation": "Ru(EtCp)₂ → C₁₄H₁₇Ru* + H*, by C–H scission", "doubts": ["Some of these results are doubtful; see the notes after them."], "sort": "scission of one of its C–H bonds", "lengths_at_its_top_Å": {"C–H, parting": 1.74}, "barrier_eV": {"r²SCAN+rVV10": 2.18, "rev-vdW-DF2": 2.4, "optB88-vdW": 2.42, "spread": "0.24 eV (11%)"}, "top_eV": {"r²SCAN+rVV10": 1.37, "rev-vdW-DF2": 1.72, "optB88-vdW": 1.43, "spread": "0.35 eV (26%)"}, "reaction_energy_eV": {"r²SCAN+rVV10": 0.63, "rev-vdW-DF2": 1.09, "optB88-vdW": 0.78, "spread": "0.46 eV (73%)"}, "vibrations": "estimated", "log10_prefactor_per_second_at_250_C": 12.9, "notes_on_the_results": {"doubts": ["By r²SCAN+rVV10 at 250 °C its H could return within a second, so its rate holds only if that H is carried off."]}}, "log10_rate_of_the_fastest_reaction_per_site_per_second": {"r²SCAN+rVV10": [-16.7, -13.8, -11.8], "rev-vdW-DF2": [-20.8, -17.2, -14.6], "optB88-vdW": [-17.4, -14.4, -12.3], "spread": [4.1, 3.4, 2.8]}, "other_reactions": [{"equation": "Ru(EtCp)₂ → Ru(EtCp)* + EtCp*", "r²SCAN+rVV10": {"top_eV": 2.06, "reaction_energy_eV": 1.48}, "notes_on_the_results": {"doubts": ["At 250 °C its product mostly falls back."]}}]}, "SiOCH": {"note": "These take the layer as given, though r²SCAN+rVV10 doesn't show it to stay at 150 or 250 or 350 °C.", "cell": "1.45 nm², with 136 atoms in the slab and its layer, 1×1 k-points and a cutoff of 540 eV", "not_searched": ["No attack on the inhibitor was searched, since none of the usual sorts suits it and this precursor."], "whole_molecule": {"held_by": "no bond or hydrogen bond, going by distances", "shortest_distances_Å": {"its H to the face's O": 2.28}, "height_of_its_Ru_above_the_undisturbed_layer's_highest_heavy_atom_Å": 0.3, "bader_charge_of_the_bound_molecule_e": 0.01, "binding_energy_eV": {"r²SCAN+rVV10": -0.85, "rev-vdW-DF2": -0.79, "optB88-vdW": -1.07, "HSE06-D3(BJ)": -0.89, "ωB97M-V": -0.96, "spread": "0.28 eV (33%)"}, "vibrations": "estimated", "desorption": {"log10_prefactor_per_second_at_250_C": 18.2, "log10_rate_constant_per_second": {"r²SCAN+rVV10": [9.4, 11.1, 12.2], "rev-vdW-DF2": [10.2, 11.7, 12.8], "optB88-vdW": [6.8, 9.0, 10.5], "HSE06-D3(BJ)": [8.9, 10.7, 11.9], "ωB97M-V": [8.1, 10.1, 11.4], "spread": [3.4, 2.7, 2.3]}}}, "fastest_reaction_by_r²SCAN+rVV10_at_250_C": {"equation": "O–H* + Ru(EtCp)₂ → O–Ru(EtCp)* + EtCpH", "sort": "exchange of its EtCp with the face's O–H", "lengths_at_its_top_Å": {"O–H, parting": 1.32, "H–C, forming": 1.29, "Ru–O, forming": 2.1}, "barrier_eV": {"r²SCAN+rVV10": 2.92, "rev-vdW-DF2": 2.91, "optB88-vdW": 2.75, "HSE06-D3(BJ)": 3.13, "ωB97M-V": 3.23, "spread": "0.48 eV (16%)"}, "top_eV": {"r²SCAN+rVV10": 2.07, "rev-vdW-DF2": 2.12, "optB88-vdW": 1.68, "HSE06-D3(BJ)": 2.23, "ωB97M-V": 2.27, "spread": "0.59 eV (29%)"}, "reaction_energy_with_the_by_product_in_the_gas_eV": {"r²SCAN+rVV10": 2.73, "rev-vdW-DF2": 2.73, "optB88-vdW": 2.39, "HSE06-D3(BJ)": 2.75, "ωB97M-V": 2.73, "spread": "0.36 eV (13%)"}, "desorption_barrier_of_the_by_product_eV": {"r²SCAN+rVV10": 1.41, "rev-vdW-DF2": 1.36, "optB88-vdW": 1.45, "HSE06-D3(BJ)": 1.2, "ωB97M-V": 1.24, "spread": "0.25 eV (18%)"}, "vibrations": "estimated", "log10_prefactor_per_second_at_250_C": 12.3}, "log10_rate_of_the_fastest_reaction_per_site_per_second": {"r²SCAN+rVV10": [-27.9, -22.0, -18.6], "rev-vdW-DF2": [-28.0, -22.3, -18.9], "optB88-vdW": [-23.8, -18.6, -15.4], "HSE06-D3(BJ)": [-28.5, -23.2, -19.8], "ωB97M-V": [-28.7, -23.6, -20.1], "spread": [4.9, 5.0, 4.7]}}}, "precursor_on_a_layer_with_one_molecule_missing": {"Cu(111)": {"note": "These take the layer as given, though r²SCAN+rVV10 doesn't show it to stay at 350 °C.", "cell": "1.48 nm², with 135 atoms in the slab and its layer, 2×2 k-points and a cutoff of 510 eV", "not_searched": ["No further reaction was searched, since in the learned potential the precursor reacts freely with the face itself."], "whole_molecule": {"held_by": "no bond or hydrogen bond, going by distances", "shortest_distances_Å": {"its H to the face's Cu": 2.6}, "height_of_its_Ru_above_the_undisturbed_layer's_highest_heavy_atom_Å": 0.0, "bader_charge_of_the_bound_molecule_e": -0.11, "binding_energy_eV": {"r²SCAN+rVV10": -1.22, "rev-vdW-DF2": -1.03, "optB88-vdW": -1.36, "spread": "0.33 eV (27%)"}, "vibrations": "estimated", "desorption": {"log10_prefactor_per_second_at_250_C": 18.2, "log10_rate_constant_per_second": {"r²SCAN+rVV10": [5.1, 7.6, 9.3], "rev-vdW-DF2": [7.3, 9.4, 10.8], "optB88-vdW": [3.3, 6.2, 8.1], "spread": [4.0, 3.2, 2.7]}}}, "fastest_reaction_by_r²SCAN+rVV10_at_250_C": {"equation": "Ru(EtCp)₂ → Ru(EtCp)* + EtCp*", "sort": "scission of its Ru–EtCp bond", "lengths_at_its_top_Å": {"Ru–C, parting": 2.76}, "barrier_eV": {"r²SCAN+rVV10": 2.18, "rev-vdW-DF2": 2.28, "optB88-vdW": 2.31, "spread": "0.13 eV (6%)"}, "top_eV": {"r²SCAN+rVV10": 0.96, "rev-vdW-DF2": 1.26, "optB88-vdW": 0.95, "spread": "0.31 eV (32%)"}, "reaction_energy_eV": {"r²SCAN+rVV10": -0.76, "rev-vdW-DF2": -0.21, "optB88-vdW": -0.51, "spread": "0.55 eV (72%)"}, "vibrations": "estimated", "log10_prefactor_per_second_at_250_C": 13.6}, "log10_rate_of_the_fastest_reaction_per_site_per_second": {"r²SCAN+rVV10": [-12.4, -10.1, -8.6], "rev-vdW-DF2": [-15.8, -12.9, -11.6], "optB88-vdW": [-13.0, -10.0, -9.2], "spread": [3.4, 2.9, 3.0]}}, "SiOCH": "The cell holds one molecule, so this is the clean surface."}, "comparison": {"about": "These are calculated steps on ideal slabs, and no forecast of whether or where a film grows, even where the methods agree. A rule that we built on such steps called 22 of 50 published cases of selective deposition rightly (44%), where always saying “no selectivity” gets 25. What follows comes from the same states as the rates above. The precursor's uptake is how often an empty site gains it for at least a second. Where the bound molecule stays that long, every collision is assumed to count, less any that a calculated saddle before that state turns back. Otherwise it's the collisions times the chance of its likeliest reaction that leaves its central atom there. It has a range where a product can fall back or carry that atom off, or where the whole molecule, if it ignored its neighbours, would fill most sites but leaves within a second, as the further step that uses that state up takes a second or no time. Where r²SCAN+rVV10 has a by-product leave within that second, its calculated exit is the further step, and gives no range. By our own criterion the inhibitor stays where a lone molecule takes the layer's form within 100 s at 100 Pa, and then can't return to the gas within a second. A form that loses an H to a metal, or an acidic one to a bare metallic nitride's N or a metal's adsorbed O (whose hop to the metal is assumed), stays instead unless it's over 0.2 eV uphill in free energy, with that H adsorbed or gone as H₂ at 0.1 Pa, and always where we lack the H's energy. The layer is then taken to be complete, unless heat removes one of its molecules, or takes one over the top of a scission on a metal (other than a β hydrogen's), within a second, which may only thin it, and the precursor then has no rate. Nor has it where a form that wouldn't last crosses such a top, or loses one of two fragments other than H, sooner than it returns to the gas. Otherwise, where no form stays the surface is taken to be clean, though a few molecules may still break there, and where only another form does, whose layer wasn't calculated, the precursor has no rate. A layer is full by our own cut-off on what a further molecule gains, and a missing molecule's site is as it was before the inhibitor came. Further bonds, cross-links and reactions of a molecule's leftover ligands are left out, and only a few sorts of loss were searched. A form that has given off a by-product is assumed not to return, though on a hydroxylated oxide it might, by taking a neighbouring OH's proton.", "the_inhibitor's_fate": {"Cu(111)": {"r²SCAN+rVV10": ["stays", "stays", "is thinned by heat"], "rev-vdW-DF2": ["stays", "is thinned by heat", "stays in another form"], "optB88-vdW": ["stays", "stays", "stays in another form"]}, "SiOCH": {"note": "These leave out its decomposition, which has no calculated rate.", "r²SCAN+rVV10": ["doesn't stay", "doesn't stay", "doesn't stay"], "rev-vdW-DF2": ["doesn't stay", "doesn't stay", "doesn't stay"], "optB88-vdW": ["stays", "doesn't stay", "doesn't stay"], "HSE06-D3(BJ)": ["doesn't stay", "doesn't stay", "doesn't stay"], "ωB97M-V": ["doesn't stay", "doesn't stay", "doesn't stay"]}}, "log10_of_the_precursor's_uptake_on_Cu(111)_over_that_on_SiOCH": {"without the inhibitor": {"r²SCAN+rVV10": ["16.4 to 22.8", 15.8, 12.6], "rev-vdW-DF2": ["12.1 to 15.0", 11.2, 8.9], "optB88-vdW": ["9.4 to 18.1", 9.8, 7.6], "spread": [7.8, 6.0, 5.0]}}, "at_250_C": {"the inhibitor": "By r²SCAN+rVV10, on Cu(111) the inhibitor stays, and on SiOCH it doesn't stay. On Cu(111) the full layer's last molecule desorbs in about 10^2 s. On Cu(111) a lone molecule also reacts with the face, which this layer of whole molecules leaves out. On Cu(111) no rate is given for the layer's loss by H₂. By rev-vdW-DF2, on Cu(111) it is thinned by heat.", "without the inhibitor": "By r²SCAN+rVV10, on Cu(111) the precursor is taken up by reacting (Ru(EtCp)₂ → C₁₄H₁₇Ru* + H*, by C–H scission), at about 10^1 s⁻¹. On Cu(111) that holds only if the H that it loses doesn't return. On SiOCH the precursor is taken up by reacting (O–H* + Ru(EtCp)₂ → O–Ru(EtCp)* + EtCpH), at under 10^-10 s⁻¹. On SiOCH part of that reaction's way has no calculated top, so the rate may be too high. Its calculated uptake is at least tenfold faster on Cu(111) by all 3 methods."}}, "run_times": {"about": "Measured hours of all the calculations that this pair draws on, most of which other records share. A card is a GPU.", "programs": ["dft", "dft", "PET-MAD-S 1.6.0", "dft-python", "simple-dftd3 1.7"], "r²SCAN+rVV10": {"core_hours": 1633.47, "card_hours": 0.04}, "rev-vdW-DF2": {"core_hours": 176.18}, "optB88-vdW": {"core_hours": 167.43}, "HSE06-D3(BJ)": {"core_hours": 20.01, "card_hours": 0.04}, "ωB97M-V": {"core_hours": 65.93, "card_hours": 0.09}, "searches, and other runs": {"core_hours": 382.56, "card_hours": 0.18}}}